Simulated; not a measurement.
{"formula": "Pb2PdCl6", "space_group": "P2_1/c", "property": "orbital make-up of the electronic states", "method": {"name": "r²SCAN+rVV10, with Löwdin's projections of the states", "program": "our DFT code", "known_error": "In our tests on 61 crystals, our DFT code and VASP agreed within 0.05 eV on a centre and 1 point on a share nine times in ten, but another choice of orbitals often changes a share by 10 to 60% of itself, and typically moves a centre by 0.1 eV, or by 0.3 for an early metal's d and 0.7 for a metal's p."}, "notes": ["Our DFT code projects the states on free atoms' orbitals, made orthogonal by Löwdin's method, and our own script averages over energy, so counts and shares are approximate.", "A shell's centre is the mean energy of the middle 80% of its filled states, over all its element's atoms, and its marks are the means around their 10% and 90% points. Its count includes its share of the bonds, so a formally empty shell has one too.", "Energies are from the valence-band top, and states are counted down to −12 eV, or −17 for Pb 6s, Pb 6p and Cl 3p. A shell may have gaps between its marks, so its centre is a mean and needn't be a level. Weight in a distant band can pull a mark far out, and the centre too.", "The shares of the highest filled and the lowest empty state are means over any states that are degenerate with them. Those within 0.3 eV can differ, since a flatter band nearby can outweigh that state.", "The rest of the states lies in shells that aren't named, such as most elements' outer s, or in no orbital, as between the atoms. Most metals' empty p shells aren't projected on, so their neighbours' counts and shares take in part of that weight.", "These states are calculated without spin–orbit coupling, which would split Pb 6p.", "The remaining notes are on the crystal's structure and ground state.", "In our tests on compounds of Rh, Ir, Pd, Pt or Au with oxygen or a halogen, the gap in r²SCAN+rVV10 was typically 30 to 50% narrower than HSE06's, which may itself be too wide."], "values": {"filled_shells": {"Pb 6s": {"electrons_per_atom": 2.0, "centre_eV": -6.56, "lower_mark_eV": -8.0, "upper_mark_eV": -1.5}, "Pb 6p": {"electrons_per_atom": 1.2, "centre_eV": null, "lower_mark_eV": null, "upper_mark_eV": -1.7}, "Pd 4d": {"electrons_per_atom": 8.8, "centre_eV": -1.89, "lower_mark_eV": -4.8, "upper_mark_eV": -0.3}, "Cl 3p": {"electrons_per_atom": 5.4, "centre_eV": -2.66, "lower_mark_eV": -4.7, "upper_mark_eV": -1.1}}, "shares_within_0.3_eV_of_the_valence_band_top_percent": {"Pd 4d": 62, "Cl 3p": 31, "Pb 6s": 1, "Pb 6p": 1, "the rest": 5}, "shares_within_0.3_eV_of_the_conduction_band_bottom_percent": {"Cl 3p": 48, "Pd 4d": 45, "Pb 6p": 1, "the rest": 5}, "shares_of_the_highest_filled_state_percent": {"Pd 4d": 60, "Cl 3p": 30, "Pb 6s": 2, "Pb 6p": 1, "the rest": 7}, "shares_of_the_lowest_empty_state_percent": {"Cl 3p": 46, "Pd 4d": 45, "Pb 6p": 3, "the rest": 6}}, "structure": {"cell": {"a": 8.964, "b": 6.192, "c": 8.146, "beta": 90.85}, "sites": [["Pb", "4e", 0.2785, 0.0508, 0.6208], ["Pd", "2a", 0, 0, 0], ["Cl", "4e", 0.0487, 0.1923, 0.3483], ["Cl", "4e", 0.2457, 0.6106, 0.4717], ["Cl", "4e", 0.4385, 0.1369, 0.3282]], "relaxed_in": "r²SCAN+rVV10", "starting_structure": "a calculated one from the Materials Project"}, "ground_state": {"method": "r²SCAN+rVV10", "program": "our DFT code", "energy_above_hull_meV_per_atom": 4, "magnetic_order": "none"}, "notes_on_the_results": {"notes": ["Part of Pb 6p lies far down, among the s bands, which pull its lower mark down to −15.0 eV, and can pull its centre too, which comes out at −5.03 eV, so neither is given as a value."]}, "run_times": {"this_property": ["Our DFT code, r²SCAN+rVV10 single point with density of states (18 atoms, 36 k-points, 441-point k-mesh for the density of states): 42 s on 16 vCPUs (AMD EPYC)."]}}